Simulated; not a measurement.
{"formula": "Sc8FeSn2", "space_group": "Immm", "property": "relaxed structure and formation energy", "method": {"name": "r²SCAN", "program": "dft", "known_error": "On magnetic metals in our tests, it missed measured formation enthalpies by 0.08 eV per atom and volumes by 2% on average. Its competing phases and elements may have used any of our builds. Put on one zero, their energies agreed within 0.13 meV per atom in nine of ten, but about one magnetic run in fifty ended in another state."}, "notes": ["A learned potential took the relaxation's first steps, and DFT finished it. No distortion of lower symmetry was looked for, except any that an order of spins or orbitals brings, so the crystal may be unstable against one.", "The values with spin–orbit coupling rest on a further run, with no atom moved and the spins started along c. All the others leave it out.", "The hull is built from a list of measured and predicted phases of these elements, in the same method. Most of those were relaxed by a learned potential and then loosely by DFT, which in a few left the potential's cell as it was.", "In our tests the cohesive energies of 22 transition metals missed by 0.4 eV per atom on average, and a compound carries its elements' errors in proportion.", "The states at the Fermi level are averaged over about 0.1 eV.", "A label such as Sc1 counts that element's sites, in the structure's order.", "The formation energy is relative to hcp Sc (ferromagnetic in r²SCAN, unlike the real metal; the moments lower that metal by about 40 meV per Sc atom), ferromagnetic bcc Fe and grey Sn.", "Our list of phases has no other structure of this formula, so none was compared.", "r²SCAN puts the magnetic metals Cr, Fe and Co too low in energy beside many of their compounds, so one that has been made can seem unstable, most of all where that element is among its competing phases. In our tests, the formation energies of CoSb, Co₂P, Zr₂Co, HfCo₂, FeGe, FeSi and Cr₃Si lay about 0.1 to 0.2 eV per atom above measured ones, but those of Pt's alloys with Cr or Fe (CrPt₃, FePt, FePt₃ and Fe₃Pt) lay about as far below. r²SCAN puts grey tin, the reference for Sn, about 0.1 eV per atom too far below white tin, the metal (against the real difference in Mehl et al., arXiv:2010.07168). So a metal's formation energy can be about 0.1 eV too high for each Sn atom, as our fit to measured intermetallics also finds, with a wide scatter. That changes its energy above the hull only where elemental Sn is a competing phase.", "r²SCAN can give a metal moments that are too large, or that the real one lacks, and can choose the wrong order."], "structure": {"cell": {"a": 5.085, "b": 6.48, "c": 14.668}, "sites": [["Sc", "4g", 0, 0.2446, 0], ["Sc", "4i", 0, 0, 0.1881], ["Sc", "8l", 0, 0.2419, 0.3753], ["Fe", "2b", 0, 0.5, 0.5], ["Sn", "4j", 0.5, 0, 0.3142]], "relaxed_in": "r²SCAN", "before_relaxation": {"source": "a calculated one from the Alexandria database", "space_group": "Immm", "cell": {"a": 5.067, "b": 6.499, "c": 14.619}, "sites": [["Sc", "4g", 0, 0.2407, 0], ["Sc", "4i", 0, 0, 0.1877], ["Sc", "8l", 0, 0.2392, 0.3787], ["Fe", "2b", 0, 0.5, 0.5], ["Sn", "4j", 0.5, 0, 0.3142]]}}, "values": {"formation_energy_eV_per_atom": -0.327, "energy_above_hull_meV_per_atom": 65, "cohesive_energy_eV_per_atom": 4.27, "band_gap_eV": 0.0, "states_at_fermi_level_per_eV_per_atom": 0.75, "unenhanced_sommerfeld_coefficient_mJ_per_K2_per_mol_of_atoms": 1.77, "density_g_per_cm3": 4.49, "volume_Å3_per_atom": 21.97, "magnetic_order": "ferrimagnetic", "kind_of_order_is_decided_in_this_method": true, "net_moment_μB_per_formula_unit": 4.62, "formation_energy_with_spin_orbit_eV_per_atom": -0.328, "band_gap_with_spin_orbit_eV": 0.0, "states_at_fermi_level_with_spin_orbit_per_eV_per_atom": 0.74, "dimensions_of_bonding": 3, "is_polar": false, "nearest_neighbours_Å": {"Sc–Fe": 2.48, "Sc–Sn": 3.12}, "neighbours": {"Sc1": "2 Fe at 3.00 Å, 8 Sc at 3.13 to 3.31 Å and 2 Sn at 3.19 Å", "Sc2": "4 Sn (2 at 3.14 and 2 at 3.24 Å) and 8 Sc (2 at 3.16 and 6 at 3.18 Å) [anticuboctahedron]", "Sc3": "1 Fe at 2.48 Å, 3 Sn (2 at 3.12 and 1 at 3.24 Å) and 8 Sc at 3.13 to 3.66 Å [distorted anticuboctahedron]", "Fe": "8 Sc (4 at 2.48 and 4 at 3.00 Å) [distorted cube]", "Sn": "12 Sc at 3.12 to 3.24 Å [anticuboctahedron]"}, "lowest_mixture_of_other_formulas": [{"formula": "Sc3Sn", "space_group": "P6_3/mmc", "share_of_atoms": 0.727, "formation_energy_eV_per_atom": -0.509, "structure_is_from": "the Materials Project"}, {"formula": "ScFe2", "space_group": "Fd-3m", "share_of_atoms": 0.136, "formation_energy_eV_per_atom": -0.164, "structure_is_from": "the Materials Project"}, {"formula": "Sc", "share_of_atoms": 0.136}], "energy_above_that_mixture_meV_per_atom": 65}, "run_times": {"relaxation_and_ground_state": ["The learned potential PET-OMat, first guess at the structure, which DFT may not use (11 atoms): 11 s on 4 vCPUs (AMD EPYC).", "r²SCAN single point (11 atoms, 48 k-points, spin-polarised): 7.0 min on 4 vCPUs (Intel Xeon).", "r²SCAN relaxation, 2 runs (spin-polarised, 5 steps): 21 s (11 atoms, 160 k-points) and 88 s (22 atoms, 100 k-points) on 16 vCPUs (AMD EPYC).", "r²SCAN single point (11 atoms, 200 k-points, light settings): 15 s on 4 vCPUs (AMD EPYC).", "r²SCAN single point, 34 runs (spin-polarised): from 7 s (11 atoms, 240 k-points, light settings) to 3.9 min (22 atoms, 120 k-points, light settings) on 16 vCPUs, summing to 19 min.", "r²SCAN single point with band energies (11 atoms, 480 k-points, bands at 162 k-points, spin-polarised): 44 s on 16 vCPUs (AMD EPYC).", "r²SCAN single point with density of states (11 atoms, 72 k-points, 576-point k-mesh for the density of states, spin-polarised): 20 s on 16 vCPUs (AMD EPYC).", "r²SCAN+SOC single point with density of states (11 atoms, 72 k-points, 576-point k-mesh for the density of states): 52 s on 16 vCPUs (AMD EPYC).", "Together these used 6.5 vCPU-hours."]}}